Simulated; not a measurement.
{"property": "formation energy and charge levels of a defect in a 2D semiconductor or insulator", "host": "monolayer MoTe₂ (2H)", "formula": "MoTe2", "defect": "an adatom of Ni", "symbol": "Ni_ad", "series": ["Adatoms on monolayer MoTe₂, with what is put in changing", "Monolayers with Ni as an adatom, with the host changing"], "method": "Plane-wave PAW DFT in our DFT code, on a free-standing monolayer that repeats only in its plane, with no symmetry and no vibrations. r²SCAN+rVV10 made 98 rough relaxations in a cell of 36 sites at one k-point, from different sites, remade bonds, random moves and net spins, and from the lowest neutral shapes among 120 relaxations in the learned potential PET-MAD and in another. r²SCAN+rVV10 relaxed the lowest few at each charge in the main cell of 108 sites at Γ, and HSE06, which has no dispersion here, relaxed the lowest few of those, and each charge's shape at the next. r²SCAN+rVV10 also tried HSE06's lowest. rev-vdW-DF2 relaxed only r²SCAN+rVV10's lowest, or failing that HSE06's. Each of these three functionals has its own lattice, which is held. Forces were brought under 0.025 eV/Å. The charges from −2 to +2 were tried. The screened hybrid is a single point on HSE06's structure. It is r²SCAN with a share of exact exchange that follows the sheet's calculated screening, from 5% at short range to 100% at long range. Spin–orbit coupling is only in the values that name it, which are single points with any moment along the normal. Each listed charge's lowest state in the main cell was tested by our DFT code's search for lower electronic states. A charged cell is corrected to a lone defect by our own form of the dielectric-slab correction (after Komsa and others, Phys. Rev. X 4, 031044), with r²SCAN+rVV10's static polarisabilities and the far atoms' potentials.", "lab_check_and_known_error": "This kind missed its lab check for levels, sites and ionisation energies, and passed it for the type of doping. The levels were measured by tunnelling in Mo and W dichalcogenides on substrates, while these sheets are free, and are themselves uncertain by 0.1 to 0.35 eV. With spin–orbit shifts added, HSE06's one-electron levels missed 21 measured depths by 0.30 eV on average (14% of the gap, against a mark of 10%), mostly by being shallower, and ordered 87% of clearly different pairs rightly. Its charge transition levels missed 12 by 0.29 eV (15%), the screened hybrid's by 0.27 (14%), and both ordered only 55% rightly. HSE06 had the measured type of doping in 24 of 26 cases, and the site, shape or spin in 10 of 14, some of them measured on thicker crystals, and two hosts' ionisation energies missed by 3% on average. Before doubtful measurements were set aside those were 25 of 29, 10 of 15 and, for three hosts, 6%. No formation energy was checked against a measurement. In r²SCAN+rVV10, and mostly in Mo and W dichalcogenides, a cell about twice as large moved formation energies and levels by 0.02 eV on average (under 1% of the mean energy or gap), though a shallow carrier's can move by 0.2. In that functional VASP repeated 49 formation energies to 0.02 eV on average (0.7% of their mean size), and 99 levels to under 0.01 eV (0.3% of the gap). In 59 cases from across this kind, a search with three times the starts found an HSE06 state that was over 0.1 eV lower (4% of a typical gap) at 10 of 195 charges, by up to 0.85 eV, though at none in a Mo or W dichalcogenide.", "definitions": "A defect counts as named while its guests stay near their sites and no other atom leaves its own by most of a bond. Other defects of the same atoms, such as swaps, weren't searched in full. Charge transition levels are thermodynamic, between the lowest shapes and spins found at each charge, and include the weakly screened energy of charging a sheet in vacuum. Of the band gaps, only the screened hybrid's and G₀W₀'s have that energy too, so a level just beyond another method's edge (a negative depth) can be inside a free sheet's gap. The screened hybrid's depths can be a few tenths of an eV too large, as its gap is mostly wider than G₀W₀'s and lacks spin–orbit coupling. A substrate or a dielectric would narrow the gap, and make donors and acceptors shallower. A carrier spreads over the cell if its mean weight on the outer half of the atoms is over 60% of that on all. A charge that is only such a carrier isn't counted, and a method that doesn't hold a charge has no value for its levels. A defect that is positive at mid-gap acts as a donor, and one that is negative as an acceptor, while a neutral one may still be a deep trap. There two charges are given where a level lies within 0.1 eV, and a neutral defect's spread carrier counts as given up. The screening length is 2π times the in-plane polarisability. One-electron levels are Kohn–Sham eigenvalues above that method's valence band, aligned by the far atoms with no charge correction. They're among the ten bands on either side of the last filled one, less those that spread over the cell. Without spin or spin–orbit coupling each holds two electrons. HSE06's solid reservoirs have r²SCAN+rVV10's cells, which are scaled to its own minimum unless they hold layers, chains or molecules. In a limit that is rich in one of the host's elements, the monolayer sets the other's, and no further compound is considered. A method in which the monolayer is unstable against its elements has no such limits. Heights count from the bent sheet, and nearest atoms are in Å from the defect's middle, with z along the normal. Moments are Hirshfeld's. A small v is a vacancy.", "notes": ["The functionals differ over magnetic metals, and HSE06 suits them least, so formation energies from metallic Ni are less sure, though the levels don't rest on that. In HSE06, r²SCAN+rVV10 and rev-vdW-DF2 that metal has 0.9, 0.7 and 0.6 μB, and a cohesion of 3.4, 4.8 and 4.9 eV an atom.", "In HSE06 and r²SCAN+rVV10 neutral Ni_ad is metastable, since the same atoms are lower as another defect, which is described at the end. No barrier between them was calculated, and no other neutral value is of that form.", "At the charge +2, HSE06 didn't hold a further hole at the defect.", "In r²SCAN+rVV10 the level to the charge -1 lies well inside the conduction band, and isn't listed.", "At the charge -2, r²SCAN+rVV10 didn't hold a further electron at the defect."], "host_values": {"lattice_constants_Å": {"HSE06": [3.512], "r²SCAN+rVV10": [3.54], "rev-vdW-DF2": [3.538]}, "bonds_in_HSE06_Å": {"Mo–Te": [2.7]}, "band_gap_eV": {"HSE06": 1.57, "screened hybrid": 1.9, "r²SCAN+rVV10": 1.17, "rev-vdW-DF2": 1.11, "r²SCAN+rVV10 with spin–orbit coupling": 1.04, "G₀W₀ from r²SCAN, on HSE06's structure": 1.67}, "valence_band_from_the_vacuum_eV": {"HSE06": -5.22, "screened hybrid": -5.4, "r²SCAN+rVV10": -5.08, "rev-vdW-DF2": -5.08, "r²SCAN+rVV10 with spin–orbit coupling": -4.95}, "static_screening_length_in_r²SCAN+rVV10_Å": 67.6, "carriers_trapped_by_the_perfect_sheet": {"about": "In the same cells and methods, the sheet with no defect was searched for a pair of holes or of electrons that traps itself, from joined atoms and broken bonds, and in HSE06 for a single carrier, from a few distortions. A positive depth means that they are lower trapped than in the band, and a negative one that the state is metastable. No barrier to trapping was calculated, and none of this was checked against a measurement.", "states": [{"carriers": "an electron", "structure_in_HSE06": "No bond is made or broken. The largest moment is 0.78 μB, on Mo.", "transition": "(0/-1)", "below_the_conduction_band_eV": {"HSE06": -0.06, "screened hybrid": 0.02}}, {"carriers": "two electrons", "structure_in_HSE06": "No bond is made or broken. The largest moment is 0.80 μB, on Mo.", "transition": "(0/-2)", "below_the_conduction_band_eV": {"HSE06": -0.33, "screened hybrid": -0.24}}]}, "formation_energy_eV_per_formula_unit": {"HSE06": -1.0, "r²SCAN+rVV10": -0.66, "rev-vdW-DF2": -0.53}}, "formation_energy_when_neutral_eV": {"caution": "Some of these results are doubtful; see the notes after them.", "from fcc Ni": {"HSE06": 1.69, "r²SCAN+rVV10": 1.9, "rev-vdW-DF2": 1.76}, "notes_on_the_results": {"caution": ["At the charge 0 the same atoms were 0.8 eV lower as another defect, in HSE06, which isn't counted."]}}, "energy_released_as_the_free_neutral_atom_joins_the_sheet_eV": {"HSE06": 1.68, "r²SCAN+rVV10": 2.94, "rev-vdW-DF2": 3.11}, "charge_with_the_Fermi_level_at_mid_gap": {"HSE06": "0", "screened hybrid": "0", "r²SCAN+rVV10": "0", "rev-vdW-DF2": "0"}, "charges_stable_within_the_gap": {"HSE06": [1, 0], "screened hybrid": [1, 0]}, "charge_transition_levels": [{"transition": "(+1/0)", "caution": "Some of these results are doubtful; see the notes after them.", "from_the_vacuum_eV": {"HSE06": -4.74, "screened hybrid": -5.18, "r²SCAN+rVV10": -5.29, "r²SCAN+rVV10 with spin–orbit coupling": -5.27}, "above_the_valence_band_eV": {"HSE06": 0.48, "screened hybrid": 0.21, "r²SCAN+rVV10": -0.22, "r²SCAN+rVV10 with spin–orbit coupling": -0.32}, "below_the_conduction_band_eV": {"HSE06": 1.09, "screened hybrid": 1.69, "r²SCAN+rVV10": 1.39, "r²SCAN+rVV10 with spin–orbit coupling": 1.36}, "notes_on_the_results": {"caution": ["At the charge 0 the same atoms were 0.8 eV lower as another defect, in HSE06, which isn't counted."]}}], "agreement_of_the_methods": "HSE06, r²SCAN+rVV10 and rev-vdW-DF2 agree on the sign of the formation energy from the elements, and span 0.21 eV, or 11% of the largest. HSE06, screened hybrid, r²SCAN+rVV10 and rev-vdW-DF2 agree on its charge at mid-gap. From the vacuum, the 3 functionals' (+1/0) levels span 0.55 eV, or 35% of HSE06's gap.", "states": [{"charge": 1, "method": "HSE06", "net_spin_μB": 1, "structure": "One Ni lies 1.24 Å beyond the sheet's outer plane of atoms, in line with a site of Mo along the normal, with 3 Te at 2.48 Å and 1 Mo at 2.96 Å.", "largest_moments_μB": ["Ni 0.92", "Mo -0.17"], "Bader_charges_e": ["Ni +0.31"], "one_electron_levels_in_the_gap_eV": {"HSE06": ["1.47: up, empty, 62% on Mo, 22% on Te, 16% on Ni", "1.24: down, empty, 51% on Mo, 28% on Te, 21% on Ni"], "r²SCAN+rVV10 with spin–orbit coupling": ["0.04: empty", "0.96: empty"]}, "charge_correction_eV": 0.7, "nearest_atoms": ["Ni 0.00 0.00 3.07", "Te -1.86 -1.07 1.83", "Te 0.00 2.15 1.83", "Te 1.86 -1.07 1.83", "Mo 0.00 0.00 0.11"]}, {"charge": 0, "method": "HSE06", "net_spin_μB": 0, "structure": "One Ni lies 0.97 Å beyond the sheet's outer plane of atoms, in line with a site of Mo along the normal, with 3 Te at 2.36 Å and 1 Mo at 2.69 Å.", "Bader_charges_e": ["Ni -0.09"], "one_electron_levels_in_the_gap_eV": {"HSE06": [], "r²SCAN+rVV10 with spin–orbit coupling": []}, "nearest_atoms": ["Ni 0.00 0.00 2.83", "Te 0.00 2.17 1.88", "Te 1.88 -1.08 1.88", "Te -1.88 -1.08 1.88", "Mo 0.00 0.00 0.14"]}], "lowest_neutral_shapes_of_the_search": [{"method": "r²SCAN+rVV10, roughly, in the small cell", "above_the_lowest_eV": 0.0, "net_spin_μB": 0, "structure": "One Ni lies 0.92 Å beyond the sheet's outer plane of atoms, in line with a site of Mo along the normal, with 3 Te at 2.36 Å and 1 Mo at 2.66 Å."}, {"method": "r²SCAN+rVV10, roughly, in the small cell", "above_the_lowest_eV": 1.0, "net_spin_μB": 2, "structure": "One Ni lies 0.98 Å beyond the sheet's outer plane of atoms, in line with a site of Mo along the normal, with 3 Te at 2.38 Å and 1 Mo at 2.75 Å."}], "the_same_neutral_atoms_as_another_defect": {"lower_by_eV": {"HSE06": 0.77, "r²SCAN+rVV10": 1.02}, "method": "HSE06", "net_spin_μB": 0, "structure": "One Ni lies 0.65 Å from the sheet's middle plane, in a hollow, with 3 Mo at 2.36 Å and 6 Te at 2.46 (×3) and 3.08 (×3) Å."}, "run_times": ["r²SCAN+rVV10 single point in our DFT code (36 atoms): 14 s on 4 vCPUs (AMD EPYC).", "r²SCAN+rVV10 rough relaxations of the search, up to eight in turn, in our DFT code, 20 runs (37 atoms): 49 to 3,623 s each on 4 vCPUs (AMD EPYC, Intel Xeon).", "relaxations with a learned potential, and not DFT (37 atoms): 12 s on one shared H100.", "relaxations with the learned potential PET-MAD, and not DFT (37 atoms): 58 s on 16 vCPUs (Intel Xeon).", "r²SCAN+rVV10 single point in our DFT code, 4 runs (108 to 109 atoms): 43 to 252 s each on 16 vCPUs (AMD EPYC).", "r²SCAN+rVV10 relaxation in our DFT code, 13 runs (109 atoms): 67 to 616 s each on 16 vCPUs (AMD EPYC, Intel Xeon).", "HSE06 single point in our DFT code (108 atoms): 14 s on one H100.", "HSE06 relaxation in our DFT code, 6 runs (109 atoms): 13 to 36 s each on one H200.", "r²SCAN+rVV10 search for a lower electronic state in our DFT code, 3 runs (109 atoms): 487 to 608 s each on 16 vCPUs (AMD EPYC).", "HSE06 search for a lower electronic state in our DFT code, 2 runs (109 atoms): 81 to 88 s each on one H200.", "screened hybrid single point in our DFT code (108 atoms): 31 s on one H200.", "screened hybrid single point with a search for a lower electronic state in our DFT code, 2 runs (109 atoms): 57 to 166 s each on one H200.", "rev-vdW-DF2 single point in our DFT code (108 atoms): 26 s on 16 vCPUs (AMD EPYC).", "rev-vdW-DF2 relaxation with a search for a lower electronic state in our DFT code, 2 runs (109 atoms): 93 to 369 s each on 16 vCPUs (AMD EPYC).", "r²SCAN+rVV10 spin–orbit single point in our DFT code (108 atoms): 15 s on one H200.", "r²SCAN+rVV10 spin–orbit single point with a search for a lower electronic state in our DFT code, 2 runs (109 atoms): 25 to 58 s each on one H200.", "HSE06 search for a lower electronic state in our DFT code (109 atoms): 101 s on one H100."]}